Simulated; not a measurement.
{"material": "amorphous Si₀.₉Al₀.₁O₁.₉₅ on 4H-SiC", "family": "amorphous insulators on GaN and silicon carbide", "design": {"channel": "4H-SiC", "host": "Si", "guest": "Al", "share": 0.1, "nitrogen": 0}, "what": "one periodic stack of amorphous Si₀.₉Al₀.₁O₁.₉₅ and 4H-SiC(0001), with two interfaces", "formula": "Al4C120H24O84Si153", "method": "Quenched from the melt with the learned potential PET-MAD, and partly relaxed in r²SCAN with the channel's inner planes held. The barriers use this stack's line-up, HSE06 edges for the channel, and dielectric-dependent PBE0 edges for the vibrating glass. The channel is two mirrored halves, whose backs are capped with hydrogen and face each other across a gap.", "check_against_measurements": {"summary": "Barriers for holes were compared with 18 photoemission values from three groups, mostly of simple oxides on GaN. A change of insulator within one group's values was 0.63 eV off, against 1.03 eV for predicting no change, but among the metal oxides alone it was hardly better than predicting no change. Barriers for electrons failed the same check (1.6 eV off, no better than no change), and oxynitrides, the interface's own dipole and the other properties are unchecked.", "properties": {"barrier for holes": {"bar": "missed, with an error in a change of 0.63 eV, where 0.5 was allowed and predicting no change gives 1.03", "least_change_taken_as_resolved": "0.65 eV"}}, "failed": {"barrier for electrons": "an error in a change of 1.63 eV, against a bar of 0.50 and 1.60 for predicting no change"}}, "known_limit": "Against 12 measured cases on GaN and SiC, ten of this method's conduction edges were within about 0.8 eV, as often high as low. MgO's was about 3 eV too low, and that of an oxide of Al and Ti 1.5 eV too high. So a change in the barrier for electrons between insulators was no better than predicting none.", "caveats": ["By our own rule, a cell is partly crystallised if its cations' strongest Bragg peak is over half a perfect crystal's. Glassy ones have 0.15 to 0.4 of it, and some lie between.", "The hybrid's gaps of these glasses can miss those of real films by about 2 eV either way. Silica's is 9.9 eV against a measured 8.9 (Afanas'ev and Stesmans, 2000), and MgO's barriers on GaN are 2.3 eV for holes and 0.1 for electrons, against a measured 1.2 and 2.8 (Supardan and colleagues, 2019)."], "against_photoemission": "This very pair wasn't compared. In the check's SiO₂ on 4H-SiC, the insulator's conduction edge over the channel's valence edge is 0.13 eV above one group's measured value, and the barrier for holes is 0.88 eV above one group's measured value. This design may miss by another amount.", "quench_ps": 13.8, "partly_crystallised": false, "strongest_bragg_peak_of_the_cations": 0.213, "barriers_ev": {"electrons": 1.895, "holes": 4.284}, "r2scan_gap_at_one_k_point_ev": 2.663, "largest_force_left_ev_angstrom": 0.06, "structure_from_learned_potential": {"lattice_angstrom": [[9.228, 5.328, 0.0], [-9.228, 5.328, 0.0], [0.0, 0.0, 45.91]], "sites_fractional": [["Si", 0.0002, 0.5017, 0.5951], ["Si", 0.1795, 0.8386, 0.6001], ["Si", 0.9934, 0.9935, 0.6011], ["Si", 0.1651, 0.3355, 0.5972], ["Si", 0.3323, 0.6648, 0.595], ["Si", 0.3331, 0.1703, 0.5965], ["Si", 0.5032, 0.4996, 0.5967], ["Si", 0.6605, 0.8297, 0.5983], ["Si", 0.4988, 0.0009, 0.5969], ["Si", 0.6661, 0.333, 0.5962], ["Si", 0.8326, 0.6643, 0.5977], ["Si", 0.833, 0.1663, 0.5959], ["C", 0.1677, 0.6698, 0.5826], ["C", 0.3342, 0.0039, 0.5831], ["C", 0.1601, 0.164, 0.5854], ["C", 0.3351, 0.4979, 0.583], ["C", 0.4985, 0.8328, 0.5831], ["C", 0.5, 0.3332, 0.5823], ["C", 0.668, 0.6682, 0.5833], ["C", 0.8311, 0.9961, 0.5847], ["C", 0.6667, 0.1668, 0.5833], ["C", 0.8331, 0.5, 0.5827], ["C", 0.004, 0.8329, 0.5868], ["C", 0.9994, 0.3334, 0.5824], ["Si", 0.1669, 0.6681, 0.542], ["Si", 0.3331, 0.0004, 0.5423], ["Si", 0.1644, 0.1656, 0.543], ["Si", 0.3338, 0.4993, 0.542], ["Si", 0.4999, 0.8332, 0.5421], ["Si", 0.4999, 0.3332, 0.5418], ["Si", 0.6669, 0.6672, 0.5423], ["Si", 0.8332, 0.9987, 0.5428], ["Si", 0.6664, 0.1668, 0.5421], ["Si", 0.8332, 0.5002, 0.5419], ["Si", 0.0012, 0.8336, 0.5436], ["Si", 0.0, 0.3333, 0.5417], ["C", 0.1667, 0.5, 0.5285], ["C", 0.3333, 0.8333, 0.5285], ["C", 0.1667, 1.0, 0.5285], ["C", 0.3333, 0.3333, 0.5285], ["C", 0.5, 0.6667, 0.5285], ["C", 0.5, 0.1667, 0.5285], ["C", 0.6667, 0.5, 0.5285], ["C", 0.8333, 0.8333, 0.5285], ["C", 0.6667, 1.0, 0.5285], ["C", 0.8333, 0.3333, 0.5285], ["C", 0.0, 0.6667, 0.5285], ["C", 0.0, 0.1667, 0.5285], ["Si", 0.1667, 0.5, 0.4872], ["Si", 0.3333, 0.8333, 0.4872], ["Si", 0.1667, 1.0, 0.4872], ["Si", 0.3333, 0.3333, 0.4872], ["Si", 0.5, 0.6667, 0.4872], ["Si", 0.5, 0.1667, 0.4872], ["Si", 0.6667, 0.5, 0.4872], ["Si", 0.8333, 0.8333, 0.4872], ["Si", 0.6667, 1.0, 0.4872], ["Si", 0.8333, 0.3333, 0.4872], ["Si", 0.0, 0.6667, 0.4872], ["Si", 0.0, 0.1667, 0.4872], ["C", 0.1667, 0.6667, 0.4735], ["C", 0.3333, 0.0, 0.4735], ["C", 0.1667, 0.1667, 0.4735], ["C", 0.3333, 0.5, 0.4735], ["C", 0.5, 0.8333, 0.4735], ["C", 0.5, 0.3333, 0.4735], ["C", 0.6667, 0.6667, 0.4735], ["C", 0.8333, 0.0, 0.4735], ["C", 0.6667, 0.1667, 0.4735], ["C", 0.8333, 0.5, 0.4735], ["C", 0.0, 0.8333, 0.4735], ["C", 0.0, 0.3333, 0.4735], ["Si", 0.1667, 0.6667, 0.4324], ["Si", 0.3333, 0.0, 0.4324], ["Si", 0.1667, 0.1667, 0.4324], ["Si", 0.3333, 0.5, 0.4324], ["Si", 0.5, 0.8333, 0.4324], ["Si", 0.5, 0.3333, 0.4324], ["Si", 0.6667, 0.6667, 0.4324], ["Si", 0.8333, 0.0, 0.4324], ["Si", 0.6667, 0.1667, 0.4324], ["Si", 0.8333, 0.5, 0.4324], ["Si", 0.0, 0.8333, 0.4324], ["Si", 0.0, 0.3333, 0.4324], ["C", 1.0, 0.5, 0.4188], ["C", 0.1667, 0.8333, 0.4188], ["C", 0.0, 0.0, 0.4188], ["C", 0.1667, 0.3333, 0.4188], ["C", 0.3333, 0.6667, 0.4188], ["C", 0.3333, 0.1667, 0.4188], ["C", 0.5, 0.5, 0.4188], ["C", 0.6667, 0.8333, 0.4188], ["C", 0.5, 1.0, 0.4188], ["C", 0.6667, 0.3333, 0.4188], ["C", 0.8333, 0.6667, 0.4188], ["C", 0.8333, 0.1667, 0.4188], ["Si", 1.0, 0.5, 0.3775], ["Si", 0.1667, 0.8333, 0.3775], ["Si", 0.0, 0.0, 0.3775], ["Si", 0.1667, 0.3333, 0.3775], ["Si", 0.3333, 0.6667, 0.3775], ["Si", 0.3333, 0.1667, 0.3775], ["Si", 0.5, 0.5, 0.3775], ["Si", 0.6667, 0.8333, 0.3775], ["Si", 0.5, 1.0, 0.3775], ["Si", 0.6667, 0.3333, 0.3775], ["Si", 0.8333, 0.6667, 0.3775], ["Si", 0.8333, 0.1667, 0.3775], ["C", 0.1667, 0.6667, 0.3638], ["C", 0.3333, 0.0, 0.3638], ["C", 0.1667, 0.1667, 0.3638], ["C", 0.3333, 0.5, 0.3638], ["C", 0.5, 0.8333, 0.3638], ["C", 0.5, 0.3333, 0.3638], ["C", 0.6667, 0.6667, 0.3638], ["C", 0.8333, 0.0, 0.3638], ["C", 0.6667, 0.1667, 0.3638], ["C", 0.8333, 0.5, 0.3638], ["C", 0.0, 0.8333, 0.3638], ["C", 0.0, 0.3333, 0.3638], ["H", 0.1667, 0.6667, 0.3405], ["H", 0.3333, 0.0, 0.3405], ["H", 0.1667, 0.1667, 0.3405], ["H", 0.3333, 0.5, 0.3405], ["H", 0.5, 0.8333, 0.3405], ["H", 0.5, 0.3333, 0.3405], ["H", 0.6667, 0.6667, 0.3405], ["H", 0.8333, 0.0, 0.3405], ["H", 0.6667, 0.1667, 0.3405], ["H", 0.8333, 0.5, 0.3405], ["H", 0.0, 0.8333, 0.3405], ["H", 0.0, 0.3333, 0.3405], ["Si", 0.0064, 0.512, 0.9997], ["Si", 0.166, 0.8406, 0.0005], ["Si", 0.0021, 0.0059, 0.0021], ["Si", 0.1635, 0.3376, 0.0008], ["Si", 0.3372, 0.6777, 0.9998], ["Si", 0.3311, 0.1742, 0.9986], ["Si", 0.5015, 0.507, 1.0], ["Si", 0.6621, 0.8402, 0.9982], ["Si", 0.4993, 0.0051, 0.0008], ["Si", 0.6738, 0.3404, 0.0004], ["Si", 0.8372, 0.6775, 0.0001], ["Si", 0.8284, 0.1705, 0.9992], ["C", 0.1707, 0.6754, 0.0138], ["C", 0.3331, 0.0073, 0.0129], ["C", 0.167, 0.1727, 0.0148], ["C", 0.3337, 0.5068, 0.013], ["C", 0.5011, 0.8398, 0.0148], ["C", 0.5029, 0.339, 0.0124], ["C", 0.6679, 0.6748, 0.0125], ["C", 0.8317, 0.0047, 0.0123], ["C", 0.6654, 0.1709, 0.0144], ["C", 0.8377, 0.5099, 0.0133], ["C", 0.0009, 0.8389, 0.0155], ["C", 0.9963, 0.3388, 0.013], ["Si", 0.1675, 0.6682, 0.0549], ["Si", 0.3332, 0.0014, 0.0545], ["Si", 0.167, 0.1675, 0.0552], ["Si", 0.3335, 0.5014, 0.0545], ["Si", 0.5003, 0.8342, 0.0551], ["Si", 0.5003, 0.334, 0.0543], ["Si", 0.667, 0.6685, 0.0544], ["Si", 0.8324, 0.0006, 0.0544], ["Si", 0.6664, 0.1672, 0.0551], ["Si", 0.8343, 0.5019, 0.0547], ["Si", 0.0002, 0.8339, 0.0556], ["Si", 0.9988, 0.3341, 0.0545], ["C", 0.1667, 0.5, 0.0684], ["C", 0.3333, 0.8333, 0.0684], ["C", 0.1667, 1.0, 0.0684], ["C", 0.3333, 0.3333, 0.0684], ["C", 0.5, 0.6667, 0.0684], ["C", 0.5, 0.1667, 0.0684], ["C", 0.6667, 0.5, 0.0684], ["C", 0.8333, 0.8333, 0.0684], ["C", 0.6667, 1.0, 0.0684], ["C", 0.8333, 0.3333, 0.0684], ["C", 0.0, 0.6667, 0.0684], ["C", 0.0, 0.1667, 0.0684], ["Si", 0.1667, 0.5, 0.1097], ["Si", 0.3333, 0.8333, 0.1097], ["Si", 0.1667, 1.0, 0.1097], ["Si", 0.3333, 0.3333, 0.1097], ["Si", 0.5, 0.6667, 0.1097], ["Si", 0.5, 0.1667, 0.1097], ["Si", 0.6667, 0.5, 0.1097], ["Si", 0.8333, 0.8333, 0.1097], ["Si", 0.6667, 1.0, 0.1097], ["Si", 0.8333, 0.3333, 0.1097], ["Si", 0.0, 0.6667, 0.1097], ["Si", 0.0, 0.1667, 0.1097], ["C", 0.1667, 0.6667, 0.1234], ["C", 0.3333, 0.0, 0.1234], ["C", 0.1667, 0.1667, 0.1234], ["C", 0.3333, 0.5, 0.1234], ["C", 0.5, 0.8333, 0.1234], ["C", 0.5, 0.3333, 0.1234], ["C", 0.6667, 0.6667, 0.1234], ["C", 0.8333, 0.0, 0.1234], ["C", 0.6667, 0.1667, 0.1234], ["C", 0.8333, 0.5, 0.1234], ["C", 0.0, 0.8333, 0.1234], ["C", 0.0, 0.3333, 0.1234], ["Si", 0.1667, 0.6667, 0.1645], ["Si", 0.3333, 0.0, 0.1645], ["Si", 0.1667, 0.1667, 0.1645], ["Si", 0.3333, 0.5, 0.1645], ["Si", 0.5, 0.8333, 0.1645], ["Si", 0.5, 0.3333, 0.1645], ["Si", 0.6667, 0.6667, 0.1645], ["Si", 0.8333, 0.0, 0.1645], ["Si", 0.6667, 0.1667, 0.1645], ["Si", 0.8333, 0.5, 0.1645], ["Si", 0.0, 0.8333, 0.1645], ["Si", 0.0, 0.3333, 0.1645], ["C", 1.0, 0.5, 0.1781], ["C", 0.1667, 0.8333, 0.1781], ["C", 0.0, 0.0, 0.1781], ["C", 0.1667, 0.3333, 0.1781], ["C", 0.3333, 0.6667, 0.1781], ["C", 0.3333, 0.1667, 0.1781], ["C", 0.5, 0.5, 0.1781], ["C", 0.6667, 0.8333, 0.1781], ["C", 0.5, 1.0, 0.1781], ["C", 0.6667, 0.3333, 0.1781], ["C", 0.8333, 0.6667, 0.1781], ["C", 0.8333, 0.1667, 0.1781], ["Si", 1.0, 0.5, 0.2194], ["Si", 0.1667, 0.8333, 0.2194], ["Si", 0.0, 0.0, 0.2194], ["Si", 0.1667, 0.3333, 0.2194], ["Si", 0.3333, 0.6667, 0.2194], ["Si", 0.3333, 0.1667, 0.2194], ["Si", 0.5, 0.5, 0.2194], ["Si", 0.6667, 0.8333, 0.2194], ["Si", 0.5, 1.0, 0.2194], ["Si", 0.6667, 0.3333, 0.2194], ["Si", 0.8333, 0.6667, 0.2194], ["Si", 0.8333, 0.1667, 0.2194], ["C", 0.1667, 0.6667, 0.2331], ["C", 0.3333, 0.0, 0.2331], ["C", 0.1667, 0.1667, 0.2331], ["C", 0.3333, 0.5, 0.2331], ["C", 0.5, 0.8333, 0.2331], ["C", 0.5, 0.3333, 0.2331], ["C", 0.6667, 0.6667, 0.2331], ["C", 0.8333, 0.0, 0.2331], ["C", 0.6667, 0.1667, 0.2331], ["C", 0.8333, 0.5, 0.2331], ["C", 0.0, 0.8333, 0.2331], ["C", 0.0, 0.3333, 0.2331], ["H", 0.1667, 0.6667, 0.2564], ["H", 0.3333, 0.0, 0.2564], ["H", 0.1667, 0.1667, 0.2564], ["H", 0.3333, 0.5, 0.2564], ["H", 0.5, 0.8333, 0.2564], ["H", 0.5, 0.3333, 0.2564], ["H", 0.6667, 0.6667, 0.2564], ["H", 0.8333, 0.0, 0.2564], ["H", 0.6667, 0.1667, 0.2564], ["H", 0.8333, 0.5, 0.2564], ["H", 0.0, 0.8333, 0.2564], ["H", 0.0, 0.3333, 0.2564], ["O", 0.4766, 0.8723, 0.9142], ["O", 0.8409, 0.2857, 0.6789], ["O", 0.9969, 0.4572, 0.7242], ["Si", 0.3188, 0.8513, 0.7213], ["Al", 0.9728, 0.5175, 0.8143], ["Si", 0.005, 0.85, 0.9518], ["O", 0.9821, 0.6496, 0.792], ["O", 0.4688, 0.1676, 0.754], ["Si", 0.4191, 0.4705, 0.7678], ["O", 0.0177, 0.5043, 0.6306], ["O", 0.4335, 0.3667, 0.792], ["O", 0.3136, 0.7417, 0.8663], ["Si", 0.8575, 0.8288, 0.7319], ["Si", 0.3818, 0.133, 0.869], ["O", 0.011, 0.8817, 0.816], ["O", 0.355, 0.7079, 0.9642], ["O", 0.2565, 0.8536, 0.6899], ["Si", 0.8081, 0.2059, 0.7988], ["O", 0.7664, 0.7127, 0.7914], ["O", 0.3159, 0.1835, 0.9637], ["O", 0.631, 0.4719, 0.9201], ["O", 0.257, 0.0716, 0.8934], ["O", 0.6635, 0.4811, 0.6805], ["O", 0.9103, 0.356, 0.9245], ["Si", 0.3292, 0.1629, 0.6657], ["O", 0.428, 0.0936, 0.6727], ["O", 0.1956, 0.5268, 0.9205], ["Al", 0.2019, 0.2292, 0.9441], ["Si", 0.1312, 0.3585, 0.7957], ["Si", 0.8492, 0.3378, 0.7108], ["O", 0.5256, 0.4971, 0.6322], ["O", 0.9696, 0.9716, 0.6373], ["O", 0.7588, 0.6565, 0.7285], ["Si", 0.9386, 0.5966, 0.8781], ["O", 0.1528, 0.3285, 0.9661], ["O", 0.8012, 0.1624, 0.9636], ["Si", 0.163, 0.5106, 0.6437], ["Si", 0.3663, 0.9212, 0.6592], ["Si", 0.4533, 0.883, 0.8788], ["O", 0.2389, 0.0897, 0.7852], ["O", 0.6443, 0.2236, 0.9167], ["O", 0.0098, 0.9943, 0.9665], ["Si", 0.6956, 0.9302, 0.8338], ["O", 0.3381, 0.1612, 0.837], ["Al", 0.2036, 0.5735, 0.8518], ["O", 0.3362, 0.373, 0.9203], ["O", 0.0236, 0.0061, 0.8664], ["O", 0.2661, 0.678, 0.7285], ["O", 0.8594, 0.7067, 0.9644], ["O", 0.4797, 0.6168, 0.9108], ["O", 0.778, 0.8466, 0.8439], ["O", 0.7142, 0.9914, 0.6777], ["O", 0.753, 0.8787, 0.75], ["Si", 0.0047, 0.0102, 0.6724], ["O", 0.8339, 0.1669, 0.6311], ["O", 0.5145, 0.6402, 0.7703], ["O", 0.0278, 0.5637, 0.8524], ["Si", 0.3004, 0.2206, 0.8084], ["O", 0.0234, 0.6253, 0.9089], ["O", 0.7102, 0.2535, 0.7293], ["O", 0.2581, 0.465, 0.8696], ["O", 0.8099, 0.638, 0.6332], ["O", 0.9203, 0.7256, 0.8652], ["Si", 0.3076, 0.4981, 0.9027], ["O", 0.6427, 0.8171, 0.6336], ["Si", 0.669, 0.7782, 0.7784], ["Si", 0.3037, 0.3212, 0.7147], ["Si", 0.5821, 0.1125, 0.7476], ["Si", 0.6666, 0.4924, 0.6459], ["O", 0.6752, 0.1172, 0.7759], ["O", 0.6219, 0.8567, 0.8028], ["O", 0.6671, 0.3514, 0.6317], ["O", 0.1786, 0.2658, 0.816], ["O", 0.4435, 0.8272, 0.6708], ["O", 0.1371, 0.495, 0.8147], ["Si", 0.0454, 0.5145, 0.9304], ["Si", 0.9341, 0.863, 0.8472], ["O", 0.3657, 0.312, 0.6835], ["O", 0.8187, 0.3524, 0.8105], ["O", 0.4439, 0.0243, 0.8696], ["O", 0.3108, 0.6425, 0.6302], ["O", 0.4988, 0.9929, 0.965], ["Si", 0.8385, 0.1418, 0.6649], ["O", 0.2396, 0.1719, 0.7327], ["O", 0.1446, 0.8429, 0.9648], ["O", 0.786, 0.4493, 0.8796], ["O", 0.2501, 0.4296, 0.7699], ["O", 0.6343, 0.8441, 0.9624], ["O", 0.0788, 0.1472, 0.9164], ["O", 0.2205, 0.8546, 0.6352], ["O", 0.4954, 0.9586, 0.7305], ["Si", 0.7623, 0.2635, 0.943], ["O", 0.4545, 0.4443, 0.7326], ["O", 0.9164, 0.9033, 0.6999], ["O", 0.9873, 0.1533, 0.6767], ["O", 0.5836, 0.7003, 0.6873], ["O", 0.9684, 0.2618, 0.7831], ["Si", 0.6432, 0.3558, 0.8988], ["O", 0.4946, 0.9978, 0.6315], ["Si", 0.2915, 0.079, 0.753], ["Si", 0.4922, 0.8516, 0.9488], ["Si", 0.1686, 0.5264, 0.7118], ["O", 0.5086, 0.5195, 0.9646], ["O", 0.0308, 0.539, 0.9646], ["Si", 0.9408, 0.7739, 0.7879], ["O", 0.168, 0.0512, 0.6769], ["O", 0.7066, 0.3445, 0.9656], ["O", 0.7936, 0.1018, 0.826], ["O", 0.5057, 0.2932, 0.8781], ["O", 0.2447, 0.9155, 0.7439], ["O", 0.1591, 0.5397, 0.6775], ["O", 0.9825, 0.8574, 0.7564], ["Al", 0.6169, 0.5768, 0.7046], ["Si", 0.5062, 0.5023, 0.9302], ["O", 0.3314, 0.1907, 0.6314], ["Si", 0.5923, 0.8273, 0.6669], ["Si", 0.0894, 0.0266, 0.8985], ["O", 0.1615, 0.3625, 0.6329], ["O", 0.2051, 0.3963, 0.715], ["O", 0.5929, 0.9048, 0.861], ["O", 0.0111, 0.875, 0.9174]]}, "structure_after_r2scan": {"lattice_angstrom": [[9.228, 5.328, 0.0], [-9.228, 5.328, 0.0], [0.0, 0.0, 45.91]], "sites_fractional": [["Si", 0.9994, 0.4982, 0.5951], ["Si", 0.1783, 0.8344, 0.5997], ["Si", 0.993, 0.99, 0.6006], ["Si", 0.1647, 0.3319, 0.5968], ["Si", 0.3312, 0.6612, 0.595], ["Si", 0.3327, 0.1662, 0.5962], ["Si", 0.5024, 0.4961, 0.5964], ["Si", 0.6599, 0.8261, 0.5978], ["Si", 0.498, 0.9967, 0.5968], ["Si", 0.6655, 0.3293, 0.5957], ["Si", 0.8316, 0.6607, 0.5976], ["Si", 0.8326, 0.1627, 0.5958], ["C", 0.1668, 0.6663, 0.5826], ["C", 0.3338, 0.0006, 0.5831], ["C", 0.1602, 0.1609, 0.5853], ["C", 0.3348, 0.4952, 0.583], ["C", 0.4976, 0.8294, 0.583], ["C", 0.499, 0.3297, 0.5822], ["C", 0.6675, 0.6652, 0.5832], ["C", 0.8307, 0.9932, 0.5846], ["C", 0.6662, 0.1632, 0.5834], ["C", 0.8329, 0.4971, 0.5827], ["C", 0.0031, 0.8296, 0.5867], ["C", 0.9985, 0.33, 0.5824], ["Si", 0.1667, 0.6676, 0.5419], ["Si", 0.3331, 0.9998, 0.5423], ["Si", 0.1644, 0.1651, 0.5429], ["Si", 0.3339, 0.4989, 0.542], ["Si", 0.4996, 0.8325, 0.5421], ["Si", 0.4997, 0.3326, 0.5417], ["Si", 0.6668, 0.6667, 0.5423], ["Si", 0.8331, 0.9982, 0.5427], ["Si", 0.6663, 0.1661, 0.5421], ["Si", 0.8334, 0.4997, 0.5419], ["Si", 0.001, 0.8328, 0.5435], ["Si", 0.9997, 0.3326, 0.5418], ["C", 0.1667, 0.5, 0.5285], ["C", 0.3333, 0.8333, 0.5285], ["C", 0.1667, 1.0, 0.5285], ["C", 0.3333, 0.3333, 0.5285], ["C", 0.5, 0.6667, 0.5285], ["C", 0.5, 0.1667, 0.5285], ["C", 0.6667, 0.5, 0.5285], ["C", 0.8333, 0.8333, 0.5285], ["C", 0.6667, 1.0, 0.5285], ["C", 0.8333, 0.3333, 0.5285], ["C", 0.0, 0.6667, 0.5285], ["C", 0.0, 0.1667, 0.5285], ["Si", 0.1667, 0.5, 0.4872], ["Si", 0.3333, 0.8333, 0.4872], ["Si", 0.1667, 1.0, 0.4872], ["Si", 0.3333, 0.3333, 0.4872], ["Si", 0.5, 0.6667, 0.4872], ["Si", 0.5, 0.1667, 0.4872], ["Si", 0.6667, 0.5, 0.4872], ["Si", 0.8333, 0.8333, 0.4872], ["Si", 0.6667, 1.0, 0.4872], ["Si", 0.8333, 0.3333, 0.4872], ["Si", 0.0, 0.6667, 0.4872], ["Si", 0.0, 0.1667, 0.4872], ["C", 0.1667, 0.6667, 0.4735], ["C", 0.3333, 0.0, 0.4735], ["C", 0.1667, 0.1667, 0.4735], ["C", 0.3333, 0.5, 0.4735], ["C", 0.5, 0.8333, 0.4735], ["C", 0.5, 0.3333, 0.4735], ["C", 0.6667, 0.6667, 0.4735], ["C", 0.8333, 0.0, 0.4735], ["C", 0.6667, 0.1667, 0.4735], ["C", 0.8333, 0.5, 0.4735], ["C", 0.0, 0.8333, 0.4735], ["C", 0.0, 0.3333, 0.4735], ["Si", 0.1667, 0.6667, 0.4324], ["Si", 0.3333, 0.0, 0.4324], ["Si", 0.1667, 0.1667, 0.4324], ["Si", 0.3333, 0.5, 0.4324], ["Si", 0.5, 0.8333, 0.4324], ["Si", 0.5, 0.3333, 0.4324], ["Si", 0.6667, 0.6667, 0.4324], ["Si", 0.8333, 0.0, 0.4324], ["Si", 0.6667, 0.1667, 0.4324], ["Si", 0.8333, 0.5, 0.4324], ["Si", 0.0, 0.8333, 0.4324], ["Si", 0.0, 0.3333, 0.4324], ["C", 1.0, 0.5, 0.4188], ["C", 0.1667, 0.8333, 0.4188], ["C", 0.0, 0.0, 0.4188], ["C", 0.1667, 0.3333, 0.4188], ["C", 0.3333, 0.6667, 0.4188], ["C", 0.3333, 0.1667, 0.4188], ["C", 0.5, 0.5, 0.4188], ["C", 0.6667, 0.8333, 0.4188], ["C", 0.5, 1.0, 0.4188], ["C", 0.6667, 0.3333, 0.4188], ["C", 0.8333, 0.6667, 0.4188], ["C", 0.8333, 0.1667, 0.4188], ["Si", 1.0, 0.5, 0.3775], ["Si", 0.1667, 0.8333, 0.3775], ["Si", 0.0, 0.0, 0.3775], ["Si", 0.1667, 0.3333, 0.3775], ["Si", 0.3333, 0.6667, 0.3775], ["Si", 0.3333, 0.1667, 0.3775], ["Si", 0.5, 0.5, 0.3775], ["Si", 0.6667, 0.8333, 0.3775], ["Si", 0.5, 1.0, 0.3775], ["Si", 0.6667, 0.3333, 0.3775], ["Si", 0.8333, 0.6667, 0.3775], ["Si", 0.8333, 0.1667, 0.3775], ["C", 0.1667, 0.6667, 0.3638], ["C", 0.3333, 0.0, 0.3638], ["C", 0.1667, 0.1667, 0.3638], ["C", 0.3333, 0.5, 0.3638], ["C", 0.5, 0.8333, 0.3638], ["C", 0.5, 0.3333, 0.3638], ["C", 0.6667, 0.6667, 0.3638], ["C", 0.8333, 0.0, 0.3638], ["C", 0.6667, 0.1667, 0.3638], ["C", 0.8333, 0.5, 0.3638], ["C", 0.0, 0.8333, 0.3638], ["C", 0.0, 0.3333, 0.3638], ["H", 0.1667, 0.6667, 0.3405], ["H", 0.3333, 0.0, 0.3405], ["H", 0.1667, 0.1667, 0.3405], ["H", 0.3333, 0.5, 0.3405], ["H", 0.5, 0.8333, 0.3405], ["H", 0.5, 0.3333, 0.3405], ["H", 0.6667, 0.6667, 0.3405], ["H", 0.8333, 0.0, 0.3405], ["H", 0.6667, 0.1667, 0.3405], ["H", 0.8333, 0.5, 0.3405], ["H", 0.0, 0.8333, 0.3405], ["H", 0.0, 0.3333, 0.3405], ["Si", 0.006, 0.5082, 0.9999], ["Si", 0.1661, 0.8372, 0.0006], ["Si", 0.0027, 0.0037, 0.002], ["Si", 0.1626, 0.3336, 0.0005], ["Si", 0.3362, 0.6736, 0.9999], ["Si", 0.3313, 0.1707, 0.9989], ["Si", 0.5013, 0.5033, 0.9997], ["Si", 0.6617, 0.8364, 0.9984], ["Si", 0.4986, 0.0016, 0.0006], ["Si", 0.6733, 0.3369, 0.0002], ["Si", 0.8364, 0.6745, 0.0], ["Si", 0.8286, 0.1672, 0.9996], ["C", 0.17, 0.6722, 0.0138], ["C", 0.3332, 0.0042, 0.0129], ["C", 0.1669, 0.17, 0.0149], ["C", 0.3332, 0.5031, 0.0126], ["C", 0.5005, 0.8368, 0.0147], ["C", 0.5031, 0.3364, 0.0122], ["C", 0.6671, 0.6714, 0.0124], ["C", 0.8322, 0.0016, 0.0122], ["C", 0.6649, 0.1678, 0.0142], ["C", 0.8371, 0.507, 0.0129], ["C", 0.0006, 0.8366, 0.0153], ["C", 0.9964, 0.336, 0.0131], ["Si", 0.1675, 0.6677, 0.0549], ["Si", 0.3332, 0.0007, 0.0545], ["Si", 0.1669, 0.167, 0.0552], ["Si", 0.3334, 0.5007, 0.0544], ["Si", 0.5001, 0.8337, 0.0551], ["Si", 0.5004, 0.3334, 0.0542], ["Si", 0.6668, 0.6678, 0.0543], ["Si", 0.8325, 1.0, 0.0544], ["Si", 0.6661, 0.1665, 0.055], ["Si", 0.8342, 0.5015, 0.0545], ["Si", 0.0001, 0.8336, 0.0555], ["Si", 0.9988, 0.3336, 0.0545], ["C", 0.1667, 0.5, 0.0684], ["C", 0.3333, 0.8333, 0.0684], ["C", 0.1667, 1.0, 0.0684], ["C", 0.3333, 0.3333, 0.0684], ["C", 0.5, 0.6667, 0.0684], ["C", 0.5, 0.1667, 0.0684], ["C", 0.6667, 0.5, 0.0684], ["C", 0.8333, 0.8333, 0.0684], ["C", 0.6667, 1.0, 0.0684], ["C", 0.8333, 0.3333, 0.0684], ["C", 0.0, 0.6667, 0.0684], ["C", 0.0, 0.1667, 0.0684], ["Si", 0.1667, 0.5, 0.1097], ["Si", 0.3333, 0.8333, 0.1097], ["Si", 0.1667, 1.0, 0.1097], ["Si", 0.3333, 0.3333, 0.1097], ["Si", 0.5, 0.6667, 0.1097], ["Si", 0.5, 0.1667, 0.1097], ["Si", 0.6667, 0.5, 0.1097], ["Si", 0.8333, 0.8333, 0.1097], ["Si", 0.6667, 1.0, 0.1097], ["Si", 0.8333, 0.3333, 0.1097], ["Si", 0.0, 0.6667, 0.1097], ["Si", 0.0, 0.1667, 0.1097], ["C", 0.1667, 0.6667, 0.1234], ["C", 0.3333, 0.0, 0.1234], ["C", 0.1667, 0.1667, 0.1234], ["C", 0.3333, 0.5, 0.1234], ["C", 0.5, 0.8333, 0.1234], ["C", 0.5, 0.3333, 0.1234], ["C", 0.6667, 0.6667, 0.1234], ["C", 0.8333, 0.0, 0.1234], ["C", 0.6667, 0.1667, 0.1234], ["C", 0.8333, 0.5, 0.1234], ["C", 0.0, 0.8333, 0.1234], ["C", 0.0, 0.3333, 0.1234], ["Si", 0.1667, 0.6667, 0.1645], ["Si", 0.3333, 0.0, 0.1645], ["Si", 0.1667, 0.1667, 0.1645], ["Si", 0.3333, 0.5, 0.1645], ["Si", 0.5, 0.8333, 0.1645], ["Si", 0.5, 0.3333, 0.1645], ["Si", 0.6667, 0.6667, 0.1645], ["Si", 0.8333, 0.0, 0.1645], ["Si", 0.6667, 0.1667, 0.1645], ["Si", 0.8333, 0.5, 0.1645], ["Si", 0.0, 0.8333, 0.1645], ["Si", 0.0, 0.3333, 0.1645], ["C", 1.0, 0.5, 0.1781], ["C", 0.1667, 0.8333, 0.1781], ["C", 0.0, 0.0, 0.1781], ["C", 0.1667, 0.3333, 0.1781], ["C", 0.3333, 0.6667, 0.1781], ["C", 0.3333, 0.1667, 0.1781], ["C", 0.5, 0.5, 0.1781], ["C", 0.6667, 0.8333, 0.1781], ["C", 0.5, 1.0, 0.1781], ["C", 0.6667, 0.3333, 0.1781], ["C", 0.8333, 0.6667, 0.1781], ["C", 0.8333, 0.1667, 0.1781], ["Si", 1.0, 0.5, 0.2194], ["Si", 0.1667, 0.8333, 0.2194], ["Si", 0.0, 0.0, 0.2194], ["Si", 0.1667, 0.3333, 0.2194], ["Si", 0.3333, 0.6667, 0.2194], ["Si", 0.3333, 0.1667, 0.2194], ["Si", 0.5, 0.5, 0.2194], ["Si", 0.6667, 0.8333, 0.2194], ["Si", 0.5, 1.0, 0.2194], ["Si", 0.6667, 0.3333, 0.2194], ["Si", 0.8333, 0.6667, 0.2194], ["Si", 0.8333, 0.1667, 0.2194], ["C", 0.1667, 0.6667, 0.2331], ["C", 0.3333, 0.0, 0.2331], ["C", 0.1667, 0.1667, 0.2331], ["C", 0.3333, 0.5, 0.2331], ["C", 0.5, 0.8333, 0.2331], ["C", 0.5, 0.3333, 0.2331], ["C", 0.6667, 0.6667, 0.2331], ["C", 0.8333, 0.0, 0.2331], ["C", 0.6667, 0.1667, 0.2331], ["C", 0.8333, 0.5, 0.2331], ["C", 0.0, 0.8333, 0.2331], ["C", 0.0, 0.3333, 0.2331], ["H", 0.1667, 0.6667, 0.2564], ["H", 0.3333, 0.0, 0.2564], ["H", 0.1667, 0.1667, 0.2564], ["H", 0.3333, 0.5, 0.2564], ["H", 0.5, 0.8333, 0.2564], ["H", 0.5, 0.3333, 0.2564], ["H", 0.6667, 0.6667, 0.2564], ["H", 0.8333, 0.0, 0.2564], ["H", 0.6667, 0.1667, 0.2564], ["H", 0.8333, 0.5, 0.2564], ["H", 0.0, 0.8333, 0.2564], ["H", 0.0, 0.3333, 0.2564], ["O", 0.476, 0.8574, 0.9143], ["O", 0.8419, 0.2749, 0.6794], ["O", 0.9987, 0.442, 0.7248], ["Si", 0.3198, 0.8342, 0.7205], ["Al", 0.9709, 0.4955, 0.8147], ["Si", 0.0066, 0.8455, 0.9518], ["O", 0.9809, 0.6278, 0.7923], ["O", 0.4698, 0.1493, 0.7535], ["Si", 0.4173, 0.4499, 0.7679], ["O", 0.0177, 0.5002, 0.6308], ["O", 0.4312, 0.3445, 0.7918], ["O", 0.3147, 0.7178, 0.8664], ["Si", 0.857, 0.8121, 0.7317], ["Si", 0.3832, 0.1138, 0.8686], ["O", 0.0108, 0.8635, 0.8152], ["O", 0.353, 0.7012, 0.9641], ["O", 0.2538, 0.8371, 0.6895], ["Si", 0.8059, 0.1833, 0.799], ["O", 0.7658, 0.69, 0.7914], ["O", 0.3157, 0.1768, 0.964], ["O", 0.623, 0.4526, 0.9192], ["O", 0.2621, 0.0607, 0.8936], ["O", 0.6604, 0.47, 0.6799], ["O", 0.9088, 0.3471, 0.9246], ["Si", 0.3266, 0.1494, 0.6654], ["O", 0.4243, 0.0799, 0.6731], ["O", 0.1936, 0.5114, 0.9204], ["Al", 0.1911, 0.2098, 0.9451], ["Si", 0.1284, 0.3348, 0.7959], ["Si", 0.8507, 0.3231, 0.7115], ["O", 0.5243, 0.4911, 0.6319], ["O", 0.9684, 0.9648, 0.637], ["O", 0.7558, 0.6405, 0.7279], ["Si", 0.9418, 0.5816, 0.8782], ["O", 0.147, 0.3167, 0.9659], ["O", 0.8013, 0.1556, 0.9639], ["Si", 0.1616, 0.5031, 0.6435], ["Si", 0.3639, 0.9095, 0.6587], ["Si", 0.4521, 0.8617, 0.879], ["O", 0.2386, 0.0679, 0.7847], ["O", 0.6443, 0.2098, 0.9167], ["O", 0.0166, 0.9948, 0.9659], ["Si", 0.6958, 0.9091, 0.8344], ["O", 0.3363, 0.1369, 0.8364], ["Al", 0.2011, 0.5502, 0.8519], ["O", 0.3315, 0.3558, 0.9211], ["O", 0.0323, 0.9921, 0.8653], ["O", 0.2695, 0.662, 0.7281], ["O", 0.859, 0.7054, 0.9642], ["O", 0.4759, 0.598, 0.9097], ["O", 0.7817, 0.8293, 0.8446], ["O", 0.7154, 0.9819, 0.6775], ["O", 0.7538, 0.8604, 0.7509], ["Si", 0.0026, 0.9981, 0.6721], ["O", 0.8347, 0.1604, 0.6311], ["O", 0.5139, 0.6191, 0.7709], ["O", 0.0274, 0.543, 0.8527], ["Si", 0.2987, 0.1976, 0.8081], ["O", 0.0275, 0.615, 0.9088], ["O", 0.7138, 0.2315, 0.73], ["O", 0.2508, 0.4391, 0.8699], ["O", 0.8081, 0.632, 0.633], ["O", 0.9276, 0.7112, 0.8645], ["Si", 0.3031, 0.478, 0.9028], ["O", 0.6418, 0.81, 0.6332], ["Si", 0.6687, 0.7567, 0.7789], ["Si", 0.3029, 0.3043, 0.7147], ["Si", 0.582, 0.0923, 0.7478], ["Si", 0.665, 0.4855, 0.6454], ["O", 0.6714, 0.0936, 0.7765], ["O", 0.6216, 0.8328, 0.8037], ["O", 0.6658, 0.3451, 0.6313], ["O", 0.1756, 0.2409, 0.8158], ["O", 0.4445, 0.8186, 0.6708], ["O", 0.1336, 0.4705, 0.8151], ["Si", 0.0463, 0.5036, 0.9308], ["Si", 0.9389, 0.8476, 0.8468], ["O", 0.3643, 0.2978, 0.6834], ["O", 0.8178, 0.3305, 0.8105], ["O", 0.4384, 0.9995, 0.8687], ["O", 0.3082, 0.6369, 0.6303], ["O", 0.4973, 0.9864, 0.9647], ["Si", 0.8396, 0.1325, 0.6647], ["O", 0.2407, 0.1552, 0.7328], ["O", 0.1448, 0.8374, 0.9649], ["O", 0.7869, 0.4377, 0.8799], ["O", 0.2482, 0.4092, 0.7704], ["O", 0.6334, 0.8379, 0.9625], ["O", 0.0806, 0.1369, 0.915], ["O", 0.2188, 0.8478, 0.6349], ["O", 0.4957, 0.9399, 0.7302], ["Si", 0.7612, 0.2547, 0.9433], ["O", 0.4526, 0.4275, 0.7327], ["O", 0.916, 0.8909, 0.7001], ["O", 0.987, 0.1421, 0.6769], ["O", 0.5846, 0.6913, 0.6868], ["O", 0.9658, 0.2375, 0.7832], ["Si", 0.6424, 0.3403, 0.8984], ["O", 0.4923, 0.9886, 0.6315], ["Si", 0.2925, 0.0604, 0.7525], ["Si", 0.4913, 0.8442, 0.9492], ["Si", 0.1692, 0.5098, 0.7118], ["O", 0.5115, 0.5139, 0.9641], ["O", 0.0317, 0.5319, 0.9646], ["Si", 0.94, 0.7524, 0.7876], ["O", 0.1655, 0.038, 0.6767], ["O", 0.7059, 0.3378, 0.9652], ["O", 0.7921, 0.0798, 0.8262], ["O", 0.5114, 0.2742, 0.876], ["O", 0.2456, 0.8973, 0.7434], ["O", 0.1578, 0.5227, 0.6777], ["O", 0.9811, 0.8348, 0.756], ["Al", 0.6152, 0.5656, 0.7038], ["Si", 0.5014, 0.4857, 0.9302], ["O", 0.3304, 0.1805, 0.6314], ["Si", 0.5929, 0.8187, 0.6664], ["Si", 0.094, 0.016, 0.8979], ["O", 0.1607, 0.3563, 0.6325], ["O", 0.2032, 0.3782, 0.7154], ["O", 0.5928, 0.8842, 0.8615], ["O", 0.0139, 0.8662, 0.9172]]}, "definitions": "The barrier for holes is the channel's valence edge less the insulator's, and that for electrons is the insulator's conduction edge less the channel's. By our own rule, the glass's valence edge passes over one filled level for every 20 anions, which in oxides usually puts it 0.2 to 0.7 eV under the highest, and with nitrogen can put it further. Its conduction edge passes over up to as many empty levels that are spread over fewer than ten atoms.", "run_times": ["r²SCAN and HSE06 on the channel's crystal (8 atoms): 8 s on 16 vCPUs (Intel Xeon).", "melt, quench and vibrations of the glass with PET-MAD, 6 runs (118 atoms): 2,426 to 2,746 s each on 4 vCPUs (AMD EPYC).", "r²SCAN relaxation of the glass in the DFT code, 6 runs (118 atoms): 82 to 181 s each on 16 vCPUs (AMD EPYC, Intel Xeon).", "levels of the glass in the DFT code, once with HSE06 and twice with dielectric-dependent PBE0, 6 runs (118 atoms): 219 to 574 s each on 16 vCPUs (AMD EPYC, Intel Xeon).", "melt and quench of the insulator on the channel with PET-MAD, 10 runs (289 atoms): 1,073 to 1,762 s each on 16 vCPUs (AMD EPYC).", "r²SCAN relaxation of the stack in the DFT code, 10 runs (385 atoms): 147 to 280 s each on 16 vCPUs (AMD EPYC)."]}